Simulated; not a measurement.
{"formula": "AlTaVO6", "space_group": "P4_2nm", "property": "refractive index and optical absorption", "method": {"name": "r²SCAN+U by independent particles, moved to HSE06's gap, without excitons, local fields, phonons or spin–orbit coupling", "program": "dft", "known_error": "We have no test on magnets, and in our tests on 54 other crystals with direct gaps over 1.2 eV, it missed the refractive index measured below the gap by 3% on average."}, "notes": ["The onsets share the error of HSE06's gap. In our tests on seven magnetic oxides of Ti or V, HSE06's gap was 0.9 to 2.2 eV wider than the measured one.", "The remaining notes are on the crystal's structure and ground state.", "r²SCAN+U can choose the wrong magnetic order, or give one to a crystal that really has none.", "A U can give moments to a compound with one d electron that really has none, as it does the metal SrVO₃, and VO₂, whose ions really pair."], "caution": "Some of these results are doubtful; see the notes after them.", "structure": {"cell": {"a": 4.528, "c": 8.878}, "sites": [["Al", "2a", 0, 0, 0], ["Ta", "2a", 0, 0, 0.3383], ["V", "2a", 0, 0, 0.67], ["O", "4c", 0.1907, 0.1907, 0.8363], ["O", "4c", 0.2019, 0.2019, 0.1619], ["O", "4c", 0.2039, 0.2039, 0.4996]], "relaxed_in": "r²SCAN+U (U = 1 eV on V)", "starting_structure": "a calculated one from the Alexandria database"}, "values": {"refractive_index_at_long_wavelengths": 2.21, "electronic_permittivity": 4.9, "refractive_index_at_589_nm": 2.29, "refractive_index_at_589_nm_by_polarisation": {"across c": 2.27, "along c": 2.33}, "birefringence_at_long_wavelengths": 0.061, "birefringence_at_589_nm": 0.059, "abbe_number": 20, "onset_of_direct_absorption_at_1_per_μm_eV": 3.24, "onset_above_band_gap_eV": 0.12, "onset_of_direct_absorption_at_10_per_μm_eV": 4.27, "direct_absorption_at_589_nm_per_μm": 0, "efficiency_of_an_ideal_solar_cell_0.5_μm_thick_by_direct_absorption_percent": 1.9}, "ground_state": {"method": "r²SCAN+U", "program": "dft", "energy_above_hull_meV_per_atom": 24, "magnetic_order": "antiferromagnetic"}, "notes_on_the_results": {"notes": ["Every transition is moved up by 1.63 eV, which makes the least direct gap 3.19 eV, as in HSE06. The band gap in HSE06 is 3.11 eV, and without phonons nothing is absorbed between the two.", "The transition across r²SCAN+U's least direct gap, at R, is weak: its Kane energy 2|p|²/m is 0.01 eV, as a mean over polarisations (0.02 across c and 0.00 along c). The first transition at that point whose mean Kane energy is 1 eV or more lies 1.67 eV higher.", "Some polarisation reaches 1 per μm at 3.21 eV, and at 3.92 eV all of them do, a spread of 0.71 eV. By axis, it is first reached at 3.21 eV across c and 3.77 eV along c. In between, the strongest absorption falls back to 0.67 per μm, at 3.73 eV.", "Up to 10 eV, the mean ε₂, smoothed, has peaks of 5.5 at 4.8 eV and 6.6 at 7.5 eV.", "Sunlight (AM1.5G) offers 1.3 mA/cm² above the band gap of 3.11 eV, of which a film 500 nm thick on a mirror, with no reflection at its front, absorbs 0.7 by direct transitions. With only the radiative loss of a perfect absorber with that gap, a film's efficiency would be 1.9%. That is as uncertain as the absorption near the edge.", "The shift exceeds the gap that it corrects, so the strength of the absorption near the edge is uncertain. Where that absorption is strong, the index is uncertain too, even at long wavelengths. In a magnet one shift for all transitions is crude, and those within an ion's own shell, which colour many such crystals, are missing."]}, "run_times": {"this_property": ["HSE06 single point with band energies (18 atoms, 75 k-points, bands at 8 k-points, spin-polarised): 87 s on 16 vCPUs (AMD EPYC).", "r²SCAN+U single point with independent-particle optics, 2 runs (18 atoms, 192 k-points, spin-polarised): 39 s (1 k-point for the optics, 45 empty bands) and 13 min (65 empty bands) on 16 vCPUs (AMD EPYC).", "Together these used 4.0 vCPU-hours."]}}